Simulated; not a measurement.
{"formula": "SrSi7P10", "space_group": "P1", "property": "point defect", "of": {"defect": "interstitial Si"}, "method": {"name": "DD-RSH-CAM supercell at one k-point, with the atoms held where r²SCAN left them after a search in PBEsol, and corrected for its size", "program": "VASP 6.6.1, with our DFT code for the band gap and the permittivities, and pydefect 0.10.1 for the correction", "known_error": "This sort of defect wasn't checked systematically, but donors' levels deeper than 0.1 eV were 0.4 eV from measured ones on average, and anion vacancies' 0.2 eV."}, "notes": ["Charges from +4 to 0 were calculated, in a supercell of 54 atoms whose images lie 9.5 Å apart. There, at one mean-value k-point, away from Γ, VASP relaxed 19 defect structures with PBEsol, and then, with r²SCAN, the best at each charge that the defect held. A relaxation stops, often at its first step in the second functional, once it is predicted to gain under 4 meV more in the first or 8 meV in the second, and that gain is counted. One that runs out of steps may have up to 50 meV left. The size correction (after Kumagai and Oba) uses a static permittivity of 14.8 to 19.0 by axis.", "Only its likeliest places were calculated, so a lower one may have been missed. Only the nearest neighbours are listed, so longer bonds may be left out.", "A shallow level's depth isn't the hybrid's own, since the model takes its mass and permittivity from the study in r²SCAN."], "caution": "Some of these results are doubtful; see the notes after them.", "structure": {"cell": {"a": 6.185, "b": 8.095, "c": 8.193, "alpha": 106.77, "beta": 99.14, "gamma": 105.19}, "sites": [["Sr", "1a", -0.0001, 0.0031, 0.0009], ["Si", "1a", 0.0431, 0.8233, 0.4481], ["Si", "1a", 0.2342, 0.5837, 0.0865], ["Si", "1a", 0.4197, 0.2963, 0.7406], ["Si", "1a", 0.4875, 0.6384, 0.5226], ["Si", "1a", 0.5702, 0.0096, 0.363], ["Si", "1a", 0.6662, 0.3803, 0.1713], ["Si", "1a", 0.9501, 0.4617, 0.6196], ["P", "1a", 0.1027, 0.3513, 0.8182], ["P", "1a", 0.2136, 0.7252, 0.6468], ["P", "1a", 0.28, 0.092, 0.4569], ["P", "1a", 0.3508, 0.4269, 0.2509], ["P", "1a", 0.443, 0.8462, 0.081], ["P", "1a", 0.5452, 0.1608, 0.9139], ["P", "1a", 0.6722, 0.5546, 0.7285], ["P", "1a", 0.7579, 0.9046, 0.5586], ["P", "1a", 0.8392, 0.2518, 0.3473], ["P", "1a", 0.9161, 0.6389, 0.1644]], "relaxed_in": "r²SCAN", "starting_structure": "a calculated one from the Open Quantum Materials Database"}, "values": {"host_band_gap_eV": 1.36, "stable_charges": [2, 1, 0], "further_charges_may_be_stable": true, "transition_levels": [{"charges": "+2/+1", "above_valence_band_eV": 1.28, "below_conduction_band_eV": 0.08, "kind": "shallow donor"}, {"charges": "+1/0", "above_valence_band_eV": 1.34, "below_conduction_band_eV": 0.02, "kind": "shallow donor"}]}, "ground_state": {"method": "r²SCAN", "program": "our DFT code", "energy_above_hull_meV_per_atom": 0, "magnetic_order": "none"}, "notes_on_the_results": {"notes": ["VASP then ran DD-RSH-CAM on three of the defect's structures and on the perfect cell, with the atoms held. Those are the states that were stable in r²SCAN or might become so, and the hybrid hasn't tested any other charge. The valence-band top is the perfect cell's highest level, moved by r²SCAN's step from its k-point to the true top, and the gap of 1.4 eV is DD-RSH-CAM's by our DFT code. DD-RSH-CAM's share of exact exchange falls from 100% at short range to 10% at long range, which is the inverse of the crystal's electronic permittivity, and is half way between at 0.4 Å.", "As the Fermi level rises through the gap, the defect's charge goes from +2 to +1, then 0. (+2/+1) is shallow: no deeper state of its electron was found, and a hydrogen-like model with a calculated band mass of 0.38 free-electron masses binds it by roughly 0.077 eV. (+1/0) is shallow: no deeper state of its electron was found, and a hydrogen-like model with a calculated band mass of 0.38 free-electron masses binds it by roughly 0.019 eV. No negative state was found to be stable in the gap.", "Counting from the valence-band top, the study from r²SCAN's energies, in HSE06's gap of 1.4 eV, has (+2/+1) shallow, about 0.077 eV from the conduction-band bottom by a hydrogen-like model; (+1/0) shallow, about 0.019 eV from the conduction-band bottom by a hydrogen-like model.", "At a charge of +2, it has 3 P at 2.29 to 2.34 Å, and one Sr atom has moved 0.9 Å away from it.", "In DD-RSH-CAM some of the charge is in a band at a charge of +1, so that state is left out.", "No run was made at a negative charge, since the search stops where PBEsol shows no level of the defect's own for more electrons, so such a state isn't ruled out.", "These further numbers aren't settled. A state at a charge of +1 isn't counted, since some of the charge is in a band. If it is counted, then by DD-RSH-CAM's own states, at +3, +2 and +1, (+2/+1) lies 0.16 eV below the conduction-band bottom. The energy of so spread an electron depends on the cell. At its one k-point, the perfect crystal's lowest empty level lies 0.36 eV above the conduction-band bottom, and the electron gains up to 0.18 eV by exchange with itself.", "The remaining notes are on the crystal's structure and ground state.", "At its size, the gap in r²SCAN is typically 20 to 40% too narrow, by our tests, and can be under half the real one."]}, "run_times": {"this_property": ["Our DFT code, r²SCAN DFPT permittivity and Born charges with their ground state (18 atoms, 80 k-points, further k-points of its own for the field's response): 1.7 min on 16 vCPUs (AMD EPYC).", "Our DFT code, RPA@r²SCAN dielectric matrix at one q-point with its ground state (18 atoms, 2 k-points, 1,529 empty bands, 150 eV screening cutoff): 50 s on 16 vCPUs (AMD EPYC).", "Our DFT code, DD-RSH-CAM single point (18 atoms, 45 k-points): 3.1 min on 32 vCPUs (AMD EPYC).", "Our DFT code, DD-RSH-CAM's screened stand-in single point with band energies (18 atoms, 45 k-points, bands at 5 k-points): 4.0 min on 32 vCPUs (AMD EPYC).", "Our DFT code, r²SCAN single point (18 atoms, 36 k-points): 31 s on 4 vCPUs (AMD EPYC).", "Our DFT code, HSE06 single point with band energies (18 atoms, 45 k-points, bands at 5 k-points): 3.4 min on 32 vCPUs (AMD EPYC).", "Our DFT code, r²SCAN single point with band energies (18 atoms, 60 k-points, bands at 4 k-points): 13 s on 16 vCPUs (AMD EPYC).", "Our DFT code, r²SCAN DFPT Γ-point phonons, permittivity and Born charges with their ground state (18 atoms, 80 k-points, further k-points of its own for the field's response): 3.3 min on 16 vCPUs (AMD EPYC).", "pydefect, finite-size charge corrections, 20 runs: 2 to 3 s each on 4 vCPUs, summing to 49 s.", "Its runs, timed or not, include those on the perfect crystal, and the semilocal search for the defect's structures."]}}